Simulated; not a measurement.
{"material": "PbZr₀.₅Sn₀.₅O₃/CaHfO₃ on PrScO₃(001)", "family": "junctions of perovskite oxides", "design": {"substrate": "PrScO3", "face": "001", "first": "PbZr0.5Sn0.5O3", "second": "CaHfO3"}, "junction": "PbZr₀.₅Sn₀.₅O₃/CaHfO₃ on PrScO₃(001)", "structure": "perovskite", "substrate": "PrScO₃", "face": "(001)", "method": {"program": "dft", "version": "0.2.0 for most permittivities and relaxations of superlattices", "settings": "PAW at 520 eV. Each layer is relaxed in r²SCAN as a strained bulk crystal. Its band edges are those of a dielectric-dependent hybrid, which is PBE0 with its share of exact exchange set once to the inverse of the layer's electronic permittivity in r²SCAN. r²SCAN adds the shifts from a finer k-mesh and from spin–orbit coupling. The potentials at the atoms of an r²SCAN superlattice line up the two layers, whose middles are held while the interfaces relax, and the barriers are the mean of its two interfaces'."}, "check_against_measurements": {"summary": "The barrier for holes was compared with five measured junctions (Schafranek et al., 2011; Treske et al., 2015; Baniecki et al., 2017; Kim et al., 2019; Hoffmann et al., 2026), which are too few for a verdict. Two of the five are photoemission values that their authors think 0.3 and 0.4 eV too small, and two more junctions were left out since laboratories disagree. Its mean error was 0.58 eV in a value, more than the measured values' mean size of 0.34 eV, and 0.43 eV in a change between two junctions, which beats predicting no change (0.73 eV) only through one of the five. Two barriers calculated as 1.1 eV were measured as 0.16 and 0.30 eV, and one calculated as −0.54 eV as 0.15 eV. HSE06, which hadn't been chosen beforehand, did better on the same five, with 0.37 eV in a value and 0.16 eV in a change. The barrier for electrons did worse than predicting no change, with a mean error of 1.2 eV on six junctions, whose values were derived from valence offsets and gaps, or from tunnelling fits that their authors call underestimates (Kim et al., 2017 and 2019; Cho et al., 2021). Alloys and the gaps are unchecked.", "properties": {"barrier for holes": {"bar": "missed, with too few cases, an error in a change of 0.43 eV, against a bar of 0.35 and 0.73 for predicting no change, and an error in a value of 0.58 eV, against a bar of 0.17", "least_change_taken_as_resolved": "0.75 eV"}}, "failed": {"barrier for electrons": "an error in a change of 0.83 eV, against a bar of 0.13 and 0.27 for predicting no change"}}, "warnings": "An alloy is one small ordered cell, the interfaces are undoped, and the atoms don't vibrate. Whether a layer could be grown, or would relax its strain, separate or take another structure, is untested. Each bulk layer keeps a centre of inversion, so a ferroelectric is calculated unpolarised. The superlattice's free planes can polarise. In five junctions with a titanate, barring their moves in the plane changed the r²SCAN line-up by up to 0.05 eV. Relaxed in the DFT code's r²SCAN, eleven alloys' lattice constants lay from 0.1% below to 0.8% above the interpolated ones, so an alloy's strains can be out by that much. Two B cations in equal amounts are in rock-salt order, whose gap may be far from a random alloy's. The layers share an AO plane at one interface and a BO₂ plane at the other, and the barriers are the mean of the two. Those planes leave no charge even where the cations' valences differ, so any electron gas is left out.", "definitions": "The barrier for electrons is the second layer's conduction edge less the first's, and that for holes is the first's valence edge less the second's. Of the four methods, the last is the result, and the only one that the check against measurements speaks of. The substrate only sets the lattice in the plane. Strain is positive under tension, against a lattice that in an alloy is interpolated linearly between calculated ones.", "barriers_from_the_first_layer_into_the_second_eV": {"r²SCAN": {"electrons": 1.757, "holes": 0.401}, "HSE06": {"electrons": 2.027, "holes": 0.644}, "dielectric-dependent hybrid": {"electrons": 2.233, "holes": 0.98}, "that hybrid with spin–orbit coupling": {"electrons": 2.521, "holes": 0.942}}, "calculated_alignment": "straddling (type I)", "layers": [{"material": "PbZr₀.₅Sn₀.₅O₃", "is_an_ordered_model_of_an_alloy": true, "strains_along_the_cell_vectors_in_the_plane_percent": [-1.62, -1.62], "principal_strains_in_the_plane_percent": [-1.62, -1.62], "strain_along_the_growth_percent": 1.83, "mean_bonds_A": {"Zr–O": 2.089, "Sn–O": 2.058}, "mean_B_O_B_angles_degrees": {"in the plane": 157.7, "across the plane": 164.9}, "electronic_permittivity_r2scan": 5.69, "share_of_exact_exchange": 0.176, "orbitals_of_the_edges_r2scan": {"valence": {"O 2p": 0.74, "Pb 6s": 0.243, "Pb 6p": 0.008}, "conduction": {"O 2s": 0.16, "O 2p": 0.047, "Zr 4d": 0.038, "Pb 6p": 0.742}}, "gap_eV": {"r²SCAN": 2.734, "HSE06": 3.327, "dielectric-dependent hybrid": 3.488, "that hybrid with spin–orbit coupling": 3.173}, "structure_before_relaxing_A": {"symbols": ["O", "O", "O", "O", "O", "O", "O", "O", "O", "O", "O", "O", "Zr", "Sn", "Sn", "Zr", "Pb", "Pb", "Pb", "Pb"], "cell": [[5.708, 0.0, 0.0], [0.0, 5.708, 0.0], [0.0, 0.0, 8.286817]], "positions": [[1.2843, 1.5697, -0.207152], [4.1383, 1.2843, 0.207152], [1.5697, 4.4237, -0.207152], [4.4237, 4.1383, 0.207152], [0.285425, 0.0, 2.071704], [2.568575, 2.854, 2.071704], [1.5697, 1.2843, 4.350561], [4.4237, 1.5697, 3.936257], [1.2843, 4.1383, 4.350561], [4.1383, 4.4237, 3.936257], [-0.285425, 0.0, 6.215113], [3.139425, 2.854, 6.215113], [0.0, 0.0, 0.0], [2.854, 2.854, 0.0], [0.0, 0.0, 4.143409], [2.854, 2.854, 4.143409], [2.854, 0.0, 2.071704], [0.0, 2.854, 2.071704], [2.854, 0.0, 6.215113], [0.0, 2.854, 6.215113]]}, "structure_after_relaxing_A": {"symbols": ["O", "O", "O", "O", "O", "O", "O", "O", "O", "O", "O", "O", "Zr", "Sn", "Sn", "Zr", "Pb", "Pb", "Pb", "Pb"], "cell": [[5.708, 0.0, 0.0], [0.0, 5.708, 0.0], [0.04888, -0.03021, 8.355777]], "positions": [[1.233687, 1.659762, 8.153332], [3.995939, 1.167, -0.009202], [1.760942, 4.51079, 8.364979], [4.523193, 4.018028, 0.202446], [0.204814, 0.19106, 2.103368], [2.673626, 2.647835, 2.074521], [1.693633, 1.148923, 4.380334], [4.590502, 1.671895, 4.187091], [1.166379, 4.005895, 4.168687], [4.063247, 4.528867, 3.975443], [5.552066, -0.221271, 6.252409], [3.083255, 3.029955, 6.281257], [-0.0, -0.0, 0.0], [2.854, 2.854, 0.0], [0.02444, -0.015105, 4.177889], [2.87844, 2.838895, 4.177889], [2.806076, 0.047613, 2.054039], [0.072364, 2.791282, 2.12385], [2.950804, -0.077823, 6.301739], [-0.023484, 2.886508, 6.231928]]}}, {"material": "CaHfO₃", "is_an_ordered_model_of_an_alloy": false, "strains_along_the_cell_vectors_in_the_plane_percent": [1.19, 1.19], "principal_strains_in_the_plane_percent": [1.19, 1.19], "strain_along_the_growth_percent": -0.68, "mean_bonds_A": {"Hf–O": 2.091}, "mean_B_O_B_angles_degrees": {"in the plane": 148.4, "across the plane": 144.8}, "electronic_permittivity_r2scan": 4.08, "share_of_exact_exchange": 0.245, "orbitals_of_the_edges_r2scan": {"valence": {"O 2p": 0.985, "Hf 5p": 0.006, "Hf 4f": 0.008}, "conduction": {"O 2p": 0.031, "Hf 5d": 0.969}}, "gap_eV": {"r²SCAN": 4.891, "HSE06": 5.997, "dielectric-dependent hybrid": 6.702, "that hybrid with spin–orbit coupling": 6.637}, "structure_before_relaxing_A": {"symbols": ["O", "O", "O", "O", "O", "O", "O", "O", "O", "O", "O", "O", "Hf", "Hf", "Hf", "Hf", "Ca", "Ca", "Ca", "Ca"], "cell": [[5.708, 0.0, 0.0], [0.0, 5.708, 0.0], [0.0, 0.0, 7.920687]], "positions": [[1.2843, 1.5697, -0.198032], [4.1383, 1.2843, 0.198032], [1.5697, 4.4237, -0.198032], [4.4237, 4.1383, 0.198032], [0.285379, 0.0, 1.980172], [2.568621, 2.854, 1.980172], [1.2843, 1.5697, 4.158375], [4.1383, 1.2843, 3.762312], [1.5697, 4.4237, 4.158375], [4.4237, 4.1383, 3.762312], [-0.285379, 0.0, 5.940516], [3.139379, 2.854, 5.940516], [0.0, 0.0, 0.0], [2.854, 2.854, 0.0], [0.0, 0.0, 3.960344], [2.854, 2.854, 3.960344], [2.854, 0.0, 1.980172], [0.0, 2.854, 1.980172], [2.854, 0.0, 5.940516], [0.0, 2.854, 5.940516]]}, "structure_after_relaxing_A": {"symbols": ["O", "O", "O", "O", "O", "O", "O", "O", "O", "O", "O", "O", "Hf", "Hf", "Hf", "Hf", "Ca", "Ca", "Ca", "Ca"], "cell": [[5.708, 0.0, 0.0], [0.0, 5.708, 0.0], [0.0, 0.0, 7.922434]], "positions": [[1.159401, 1.693962, 7.494885], [4.013401, 1.160038, 0.427549], [1.694599, 4.547962, 7.494885], [4.548599, 4.014038, 0.427549], [0.591291, 0.21368, 1.980609], [2.262709, 3.06768, 1.980609], [1.159401, 1.693962, 4.388766], [4.013401, 1.160038, 3.533668], [1.694599, 4.547962, 4.388766], [4.548599, 4.014038, 3.533668], [5.116709, -0.21368, 5.941826], [3.445291, 2.64032, 5.941826], [0.0, 0.0, 0.0], [2.854, 2.854, 0.0], [0.0, 0.0, 3.961217], [2.854, 2.854, 3.961217], [2.911677, -0.251775, 1.980609], [-0.057677, 2.602225, 1.980609], [2.796323, 0.251775, 5.941826], [0.057677, 3.105775, 5.941826]]}}], "superlattice": {"thicknesses_A": {"CaHfO₃": 21.8, "PbZr₀.₅Sn₀.₅O₃": 27.2}, "atoms_held": [1, 3, 6, 8, 11, 14, 17, 20, 23, 26, 29, 31, 34, 36, 39, 42, 45, 48, 51, 53, 56, 59, 63, 66, 70, 73, 76, 79, 82, 85, 89, 92, 95, 98, 102, 105, 108, 111, 115, 118], "structure_before_relaxing_A": {"symbols": ["O", "O", "O", "O", "O", "O", "O", "O", "O", "O", "O", "O", "O", "O", "O", "O", "O", "O", "O", "O", "O", "O", "O", "O", "O", "O", "O", "O", "O", "O", "O", "O", "O", "Hf", "Hf", "Hf", "Hf", "Hf", "Hf", "Hf", "Hf", "Hf", "Hf", "Hf", "Ca", "Ca", "Ca", "Ca", "Ca", "Ca", "Ca", "Ca", "Ca", "Ca", "Ca", "O", "O", "O", "O", "O", "O", "O", "O", "O", "O", "O", "O", "O", "O", "O", "O", "O", "O", "O", "O", "O", "O", "O", "O", "O", "O", "O", "O", "O", "O", "O", "O", "O", "O", "O", "O", "O", "O", "O", "Zr", "Zr", "Zr", "Sn", "Sn", "Sn", "Sn", "Sn", "Sn", "Sn", "Zr", "Zr", "Zr", "Pb", "Pb", "Pb", "Pb", "Pb", "Pb", "Pb", "Pb", "Pb", "Pb", "Pb", "Pb", "Pb"], "cell": [[5.708, 0.0, 0.0], [0.0, 5.708, 0.0], [0.15886, -0.098182, 48.942969]], "positions": [[1.318261, 1.595779, 48.51542], [1.159401, 1.693962, 7.494885], [1.159401, 1.693962, 15.417319], [4.013401, 1.160038, 8.349983], [4.013401, 1.160038, 16.272417], [1.853459, 4.449779, 48.51542], [1.694599, 4.547962, 7.494885], [1.694599, 4.547962, 15.417319], [4.548599, 4.014038, 8.349983], [4.548599, 4.014038, 16.272417], [0.591291, 0.21368, 1.980609], [0.591291, 0.21368, 9.903043], [0.591291, 0.21368, 17.825477], [2.262709, 3.06768, 1.980609], [2.262709, 3.06768, 9.903043], [2.262709, 3.06768, 17.825477], [1.159401, 1.693962, 4.388766], [1.159401, 1.693962, 12.3112], [1.159401, 1.693962, 20.233634], [4.013401, 1.160038, 3.533668], [4.013401, 1.160038, 11.456102], [4.013401, 1.160038, 19.378536], [1.694599, 4.547962, 4.388766], [1.694599, 4.547962, 12.3112], [1.694599, 4.547962, 20.233634], [4.548599, 4.014038, 3.533668], [4.548599, 4.014038, 11.456102], [4.548599, 4.014038, 19.378536], [5.116709, 5.49432, 5.941826], [5.116709, 5.49432, 13.86426], [3.445291, 2.64032, 5.941826], [3.445291, 2.64032, 13.86426], [3.445291, 2.64032, 21.786694], [0.0, 0.0, -0.0], [5.708, 0.0, 7.922434], [5.708, 0.0, 15.844868], [2.854, 2.854, 7.922434], [2.854, 2.854, 15.844868], [5.708, 0.0, 3.961217], [5.708, 0.0, 11.883651], [5.708, 0.0, 19.806085], [2.854, 2.854, 3.961217], [2.854, 2.854, 11.883651], [2.854, 2.854, 19.806085], [2.911677, 5.456225, 1.980609], [2.911677, 5.456225, 9.903043], [2.911677, 5.456225, 17.825477], [5.650323, 2.602225, 1.980609], [5.650323, 2.602225, 9.903043], [5.650323, 2.602225, 17.825477], [2.796323, 0.251775, 5.941826], [2.796323, 0.251775, 13.86426], [0.057677, 3.105775, 5.941826], [0.057677, 3.105775, 13.86426], [5.765677, 3.105775, 21.786694], [1.197027, 1.68242, 23.673192], [1.245907, 1.65221, 32.028969], [1.294787, 1.622, 40.384746], [4.008159, 1.159448, 23.866435], [4.057039, 1.129238, 32.222212], [4.105919, 1.099028, 40.577989], [4.154799, 1.068818, 48.933766], [1.724282, 4.533448, 23.884839], [1.773162, 4.503238, 32.240616], [1.822042, 4.473028, 40.596393], [4.535413, 4.010476, 24.078083], [4.584293, 3.980266, 32.43386], [4.633173, 3.950056, 40.789637], [4.523193, 4.018028, 0.202446], [0.217034, 0.183508, 25.979005], [0.265914, 0.153298, 34.334782], [0.314794, 0.123088, 42.690559], [2.685846, 2.640283, 25.950158], [2.734726, 2.610073, 34.305935], [2.783606, 2.579863, 42.661712], [1.705853, 1.141371, 28.255971], [1.754733, 1.111161, 36.611748], [1.803613, 1.080951, 44.967525], [4.602722, 1.664343, 28.062728], [4.651602, 1.634133, 36.418505], [4.700482, 1.603923, 44.774282], [1.178599, 3.998343, 28.044324], [1.227479, 3.968133, 36.400101], [1.276359, 3.937923, 44.755878], [4.075467, 4.521315, 27.85108], [4.124347, 4.491105, 36.206857], [4.173227, 4.460895, 44.562634], [5.515406, 5.509387, 21.772269], [5.564286, 5.479177, 30.128046], [5.613166, 5.448967, 38.483823], [5.662046, 5.418757, 46.8396], [3.095475, 3.022403, 30.156894], [3.144355, 2.992193, 38.512671], [3.193235, 2.961983, 46.868448], [5.72022, -0.007552, 23.875637], [5.7691, -0.037762, 32.231414], [5.81798, -0.067972, 40.587191], [2.86622, 2.846448, 23.875637], [2.9151, 2.816238, 32.231414], [2.96398, 2.786028, 40.587191], [2.854, 2.854, -0.0], [5.74466, -0.022657, 28.053526], [5.79354, -0.052867, 36.409303], [5.84242, -0.083077, 44.76508], [2.89066, 2.831343, 28.053526], [2.93954, 2.801133, 36.409303], [2.98842, 2.770923, 44.76508], [2.818296, 0.040061, 25.929676], [2.867176, 0.009851, 34.285453], [2.916056, -0.020359, 42.64123], [0.084584, 2.78373, 25.999487], [0.133464, 2.75352, 34.355264], [0.182344, 2.72331, 42.711041], [2.914144, 5.652835, 21.821599], [2.963024, 5.622625, 30.177376], [3.011904, 5.592415, 38.533153], [3.060784, 5.562205, 46.88893], [5.696736, 2.878956, 30.107565], [5.745616, 2.848746, 38.463342], [5.794496, 2.818536, 46.819119]]}, "structure_after_relaxing_A": {"symbols": ["O", "O", "O", "O", "O", "O", "O", "O", "O", "O", "O", "O", "O", "O", "O", "O", "O", "O", "O", "O", "O", "O", "O", "O", "O", "O", "O", "O", "O", "O", "O", "O", "O", "Hf", "Hf", "Hf", "Hf", "Hf", "Hf", "Hf", "Hf", "Hf", "Hf", "Hf", "Ca", "Ca", "Ca", "Ca", "Ca", "Ca", "Ca", "Ca", "Ca", "Ca", "Ca", "O", "O", "O", "O", "O", "O", "O", "O", "O", "O", "O", "O", "O", "O", "O", "O", "O", "O", "O", "O", "O", "O", "O", "O", "O", "O", "O", "O", "O", "O", "O", "O", "O", "O", "O", "O", "O", "O", "O", "Zr", "Zr", "Zr", "Sn", "Sn", "Sn", "Sn", "Sn", "Sn", "Sn", "Zr", "Zr", "Zr", "Pb", "Pb", "Pb", "Pb", "Pb", "Pb", "Pb", "Pb", "Pb", "Pb", "Pb", "Pb", "Pb"], "cell": [[5.708, 0.0, 0.0], [0.0, 5.708, 0.0], [0.15886, -0.098182, 48.942969]], "positions": [[1.2905, 1.625579, 48.675856], [1.159401, 1.693962, 7.494885], [1.162784, 1.693368, 15.405336], [4.013401, 1.160038, 8.349983], [4.008669, 1.156138, 16.271418], [1.866648, 4.474157, 48.691288], [1.694599, 4.547962, 7.494885], [1.694103, 4.548522, 15.427715], [4.548599, 4.014038, 8.349983], [4.549752, 4.017909, 16.281598], [0.527124, 0.199733, 1.973612], [0.591291, 0.21368, 9.903043], [0.591405, 0.238761, 17.8226], [2.289469, 3.049328, 1.981833], [2.262709, 3.06768, 9.903043], [2.273175, 3.05218, 17.826022], [1.154572, 1.679466, 4.378265], [1.159401, 1.693962, 12.3112], [1.075186, 1.783179, 20.20187], [3.984884, 1.128504, 3.531215], [4.013401, 1.160038, 11.456102], [4.01591, 1.195319, 19.384086], [1.687928, 4.536504, 4.370443], [1.694599, 4.547962, 12.3112], [1.674467, 4.557557, 20.108729], [4.565858, 3.980551, 3.536776], [4.548599, 4.014038, 11.456102], [4.501988, 4.071514, 19.401815], [5.109396, 5.488329, 5.941808], [5.116709, 5.49432, 13.86426], [3.444347, 2.633782, 5.939075], [3.445291, 2.64032, 13.86426], [3.366955, 2.887825, 21.834034], [0.009968, -0.028376, -0.001783], [5.708, 0.0, 7.922434], [5.7062, 0.009907, 15.842318], [2.854, 2.854, 7.922434], [2.856094, 2.850958, 15.844971], [5.686839, -0.008478, 3.963814], [5.708, 0.0, 11.883651], [5.712285, 0.022748, 19.78564], [2.85933, 2.84545, 3.961115], [2.854, 2.854, 11.883651], [2.828965, 2.833883, 19.810232], [2.868015, 5.458675, 1.936879], [2.911677, 5.456225, 9.903043], [2.909721, 5.438965, 17.831254], [5.657412, 2.598786, 1.940322], [5.650323, 2.602225, 9.903043], [5.650789, 2.635445, 17.860133], [2.785399, 0.247744, 5.929543], [2.796323, 0.251775, 13.86426], [0.05858, 3.100287, 5.931625], [0.057677, 3.105775, 13.86426], [5.74214, 3.105318, 21.886849], [1.187881, 1.729605, 23.545154], [1.245907, 1.65221, 32.028969], [1.297118, 1.632579, 40.394804], [4.036504, 1.198982, 24.108335], [4.057039, 1.129238, 32.222212], [4.114077, 1.112395, 40.606717], [4.178388, 1.10257, 49.284934], [1.674174, 4.493849, 23.632233], [1.773162, 4.503238, 32.240616], [1.837701, 4.493265, 40.576282], [4.549169, 4.032892, 24.125973], [4.584293, 3.980266, 32.43386], [4.639738, 3.956041, 40.787151], [4.495085, 4.051372, 0.360249], [0.324014, -0.038877, 25.982892], [0.265914, 0.153298, 34.334782], [0.356274, 0.09558, 42.69208], [2.591069, 2.841317, 25.936292], [2.734726, 2.610073, 34.305935], [2.758166, 2.62395, 42.670181], [1.71698, 1.123573, 28.228646], [1.754733, 1.111161, 36.611748], [1.767061, 1.140524, 44.98691], [4.57105, 1.624754, 27.989004], [4.651602, 1.634133, 36.418505], [4.691954, 1.615928, 44.643051], [1.177832, 3.987091, 28.158725], [1.227479, 3.968133, 36.400101], [1.327485, 4.00659, 44.847144], [4.097832, 4.494463, 27.836902], [4.124347, 4.491105, 36.206857], [4.18428, 4.474786, 44.595133], [5.355098, 5.50912, 21.839616], [5.539409, 5.50097, 30.129893], [5.613166, 5.448967, 38.483823], [5.557606, 5.681847, 46.852761], [3.11633, 3.000816, 30.152602], [3.144355, 2.992193, 38.512671], [3.299473, 2.748466, 46.891586], [5.709341, 0.054309, 23.882858], [5.7691, -0.037762, 32.231414], [5.823448, -0.064691, 40.591261], [2.891762, 2.862193, 23.856598], [2.9151, 2.816238, 32.231414], [2.966037, 2.797987, 40.592541], [2.821772, 2.848871, 0.009833], [5.755439, -0.024044, 28.053989], [5.79354, -0.052867, 36.409303], [5.834425, -0.066696, 44.775244], [2.874656, 2.818732, 28.039744], [2.93954, 2.801133, 36.409303], [3.007484, 2.801397, 44.780249], [2.848019, -0.033886, 25.989316], [2.867176, 0.009851, 34.285453], [2.91576, 0.000895, 42.643078], [0.051444, 2.929691, 25.977577], [0.133464, 2.75352, 34.355264], [0.195206, 2.730759, 42.708453], [2.844621, 5.770268, 21.854677], [2.964812, 5.619961, 30.184246], [3.011904, 5.592415, 38.533153], [3.026325, 5.664582, 46.854454], [5.680555, 2.879518, 30.110159], [5.745616, 2.848746, 38.463342], [5.838397, 2.691416, 46.816649]]}}, "run_times": ["r²SCAN relaxation of a strained layer in the DFT code, 4 runs (20 atoms): 36 to 92 s each on 16 vCPUs (AMD EPYC, Intel Xeon).", "r²SCAN bands and permittivity of a strained layer in the DFT code, 2 runs (20 atoms): 142 to 290 s each on 16 vCPUs (Intel Xeon).", "r²SCAN, HSE06, dielectric-dependent hybrid and spin–orbit levels of a strained layer in the DFT code, 2 runs (20 atoms): 357 to 471 s each on 16 vCPUs (Intel Xeon).", "r²SCAN relaxation of the superlattice (120 atoms): 472 s on 16 vCPUs (Intel Xeon)."]}